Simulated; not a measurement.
{"formula": "NaBaCoF6", "space_group": "P2_1/c", "property": "orbital make-up of the electronic states", "method": {"name": "r²SCAN+U (U = 2.3 eV on Co), with Löwdin's projections of the states", "program": "our DFT code", "known_error": "In our tests on eleven compounds of Cr to Ni, VASP's U, which acts on other orbitals than our DFT code's, gave the d states 1 to 9 points more of the valence edge, in one made the lowest empty state another band's, and moved the d states' centre up by up to 0.4 eV and the anion's p down by up to 0.6 in the five where those were compared, while another choice of orbitals often changes a share by 10 to 60% of itself."}, "notes": ["Our DFT code projects the states on free atoms' orbitals, made orthogonal by Löwdin's method, and our own script averages over energy, so counts and shares are approximate.", "A shell's centre is the mean energy of the middle 80% of its filled states, over all its element's atoms, and its marks are the means around their 10% and 90% points. Its count includes its share of the bonds, so a formally empty shell has one too.", "What a shell has below the lowest energy that is counted, as in the 2s bands of N, O and F, is left out, so its count can be short.", "Energies are from the valence-band top, and states are counted down to −12 eV, or −17 for Ba 5p. A shell may have gaps between its marks, so its centre is a mean and needn't be a level. Weight in a distant band can pull a mark far out, and the centre too.", "The U lowers the filled states of the shell that it acts on and raises the empty ones, so these figures depend on its size.", "The shares of the highest filled and the lowest empty state are means over any states that are degenerate with them. Those within 0.3 eV can differ, since a flatter band nearby can outweigh that state.", "The rest of the states lies in shells that aren't named, such as most elements' outer s, or in no orbital, as between the atoms. Most metals' empty p shells aren't projected on, so their neighbours' counts and shares take in part of that weight.", "The empty d shell of Ba is projected on for the shares, and not for the counts.", "The d shell of Ba is wide enough to take in part of the neighbours' states, so its weight in the filled states can be too high.", "These states are calculated without spin–orbit coupling, which would split Ba 5p.", "The remaining notes are on the crystal's structure and ground state.", "In our tests on five chlorides and bromides, the gap in r²SCAN with a U was up to 1.5 eV too narrow. We have tested no fluoride, whose gap may be several eV too narrow.", "r²SCAN+U can choose the wrong magnetic order, or give one to a crystal that really has none."], "caution": "The crystal's structure or ground state is in some doubt; see the notes after the results.", "values": {"filled_shells": {"Ba 5p": {"electrons_per_atom": 5.9, "centre_eV": -8.92, "lower_mark_eV": -9.0, "upper_mark_eV": -7.7}, "Co 3d": {"electrons_per_atom": 6.6, "centre_eV": -4.14, "lower_mark_eV": -6.1, "upper_mark_eV": -0.2}, "F 2p": {"electrons_per_atom": 5.7, "centre_eV": -1.86, "lower_mark_eV": -3.6, "upper_mark_eV": -0.8}}, "shares_within_0.3_eV_of_the_valence_band_top_percent": {"F 2p": 63, "Co 3d": 34, "Ba 5d": 1, "the rest": 2}, "shares_within_0.3_eV_of_the_conduction_band_bottom_percent": {"Co 3d": 88, "F 2p": 11}, "shares_of_the_highest_filled_state_percent": {"Co 3d": 53, "F 2p": 45, "Ba 5d": 1, "the rest": 1}, "shares_of_the_lowest_empty_state_percent": {"Co 3d": 87, "F 2p": 12, "the rest": 1}}, "structure": {"cell": {"a": 5.433, "b": 10.761, "c": 9.13, "beta": 90.22}, "sites": [["Na", "4e", 0.2484, 0.0475, 0.1432], ["Ba", "4e", 0.1689, 0.6846, 0.0391], ["Co", "4e", 0.2529, 0.0963, 0.7489], ["F", "4e", 0.042, 0.5192, 0.8408], ["F", "4e", 0.0799, 0.0992, 0.9262], ["F", "4e", 0.0995, 0.239, 0.2141], ["F", "4e", 0.3623, 0.5731, 0.2807], ["F", "4e", 0.3815, 0.1112, 0.563], ["F", "4e", 0.4519, 0.648, 0.653]], "relaxed_in": "r²SCAN+U (U = 2.3 eV on Co)", "starting_structure": "a guess, made by putting other elements into another crystal's structure, and relaxing or resizing it with learned potentials"}, "ground_state": {"method": "r²SCAN+U", "program": "our DFT code", "energy_above_hull_meV_per_atom": 4, "magnetic_order": "antiferromagnetic"}, "notes_on_the_results": {"notes": ["The highest energy at which Ba 5p holds most of the states is −8.80 eV, and the next band begins 2.40 eV above that.", "The remaining notes are on the crystal's structure and ground state.", "The electrons with a U may settle in several states, and this is the lowest that a search found in this cell."]}, "run_times": {"this_property": ["Our DFT code, r²SCAN+U single point with density of states, 2 runs (36 atoms, 45 k-points, 360-point k-mesh for the density of states, spin-polarised): 16 to 19 min each on 16 vCPUs (Intel Xeon).", "Of these, the runs added for the analysis of the shells (methods run: r²SCAN+U) used 5.0 vCPU-hours.", "Of these, the runs added for the analysis of the band edges (methods run: r²SCAN+U) used 4.4 vCPU-hours.", "A calculation may also rest on runs that weren't added for it."]}}